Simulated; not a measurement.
{"formula": "HfB2O5", "space_group": "P2_1/c", "property": "relaxed structure and ground state", "method": {"name": "PBEsol", "program": "dft", "in_general": "The crystal is relaxed with density functional theory in a plane-wave PAW code, using PBEsol, a GGA functional, with spin. DFT starts from a learned potential's guess (PET-MAD or PET-OMat) where that lies near the starting structure, and from the starting structure too where the guess goes far. A few collinear magnetic orders are tried wherever a moment survives, and the relaxation keeps the starting symmetry unless such an order lowers it. All this is at 0 K, for perfectly ordered crystals, without zero-point energy, spin–orbit coupling, a Hubbard U or long-range dispersion forces."}, "values": {"volume_Å3_per_atom": 8.46, "density_g_per_cm3": 6.87, "formation_energy_eV_per_atom": -2.903, "band_gap_eV": 4.43, "least_direct_gap_eV": 4.57, "magnetic_order": "none"}, "structure": {"cell": {"a": 4.377, "b": 6.9, "c": 8.964, "beta": 90.7}, "sites": [["Hf", "4e", 0.001, 0.1123, 0.1707], ["B", "4e", 0.4644, 0.0872, 0.6669], ["B", "4e", 0.4731, 0.7289, 0.5765], ["O", "4e", 0.2119, 0.5907, 0.8204], ["O", "4e", 0.2312, 0.5964, 0.5319], ["O", "4e", 0.3034, 0.1552, 0.8082], ["O", "4e", 0.3291, 0.605, 0.1507], ["O", "4e", 0.3463, 0.222, 0.5548]], "relaxed_in": "PBEsol", "starting_structure": "a calculated one from the Materials Project", "before_relaxation": {"space_group": "P2_1/c", "cell": {"a": 4.373, "b": 6.889, "c": 8.959, "beta": 90.62}, "sites": [["Hf", "4e", 0.0008, 0.1119, 0.1705], ["B", "4e", 0.464, 0.0869, 0.6668], ["B", "4e", 0.4731, 0.7287, 0.5762], ["O", "4e", 0.2123, 0.5904, 0.8201], ["O", "4e", 0.2306, 0.5965, 0.5317], ["O", "4e", 0.3034, 0.155, 0.8086], ["O", "4e", 0.329, 0.6052, 0.1508], ["O", "4e", 0.3464, 0.2224, 0.5553]]}}, "notes_on_the_results": {"notes": ["Relaxed HfB₂O₅: space group P2_1/c, 32 atoms in the primitive cell, 8.46 Å³ per atom, 6.87 g/cm³", "Neighbours: Hf has 8 O at 2.07 to 2.41 Å [2 more O at 3.24 to 3.32 Å]. B1 and B2 have 4 O at 1.42 to 1.53 Å. O1 and O2 have 1 B at 1.42 to 1.45 Å and 2 Hf at 2.07 to 2.25 Å. O3 has 2 B at 1.50 and 1.53 Å (112° apart) and 2 Hf at 2.29 and 2.41 Å. O4 and O5 have 2 B at 1.46 to 1.47 Å (121 to 125° apart) and 1 Hf at 2.17 Å. The shortest Hf–Hf distance is 3.43 Å.", "Formation energy: −2.903 eV per atom, from hcp Hf (space group P6_3/mmc), α-rhombohedral B (space group R-3m) and O₂ molecules.", "Magnetism: no moments survive from a start with parallel spins.", "Band gap (PBEsol): 4.43 eV, indirect, from the zone-boundary point k = (0.5, 0, 0) to Γ. The least direct gap is 4.57 eV, at Γ. Here k is in the reciprocal axes of the conventional cell."]}, "run_times": {"this_calculation": ["The learned potential PET-MAD, first guess at the structure, which DFT may not use (32 atoms): 17 s on 4 vCPUs (Intel Xeon).", "PBEsol single point (32 atoms, 36 k-points, spin-polarised): 19 s on 4 vCPUs (AMD EPYC).", "PBEsol single point (32 atoms, 144 k-points): 8 s on 16 vCPUs (AMD EPYC).", "PBEsol relaxation (32 atoms, 36 k-points, 6 steps): 19 s on 16 vCPUs (AMD EPYC).", "PBEsol single point with band energies (32 atoms, 36 k-points, bands at 93 k-points): 38 s on 16 vCPUs (AMD EPYC).", "PBEsol single point with band energies, 2 runs (32 atoms, 36 k-points): 11 s (bands at 10 k-points) and 13 s (bands at 26 k-points) on 4 vCPUs (AMD EPYC).", "Together these used 21 vCPU-minutes."]}}